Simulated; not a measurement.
{"film": "amorphous InGaZnO₄ (cooled at 3 K/ps)", "defect": "one added H", "method": "Plane-wave PAW DFT in VASP 6.6.1, with the potentials In_d, Ga_d_GW, Zn, O and H, at 450 eV, in a periodic amorphous cell of about 72 metal atoms, made self-consistent at the one k-point (¼, ¼, ¼). Each run begins with a rough one in PBEsol, which in a charged cell gives a BRMIX warning, as it starts from neutral atoms. Every run is a single point at a structure that r²SCAN relaxed in our DFT code, in a cell that a learned potential had quenched. A defect's structure is a minimum from a search about one site. It needn't be the lowest there, nor its charge the stable one. The cell has one defect for about 100 O, and a uniform background cancels any charge. Its O are matched to the perfect film's by the least movement, which also names any vacant site, and a distance from the defect is from the nearest of that site and its H. r²SCAN and LAK are meta-GGAs, and HSE06 is a screened hybrid. A quadrupole coupling, as NMR sees it, is C_Q = eQV_zz/h, where V_zz is the largest principal value in size of the electric field gradient at the nucleus, with the atoms at rest and no spin. η is that tensor's asymmetry, from 0 to 1, and near 1 the sign of C_Q means little. Q is 2.85783 for ²H, −25.58 for ¹⁷O, 772 for ¹¹⁵In, 107 for ⁷¹Ga and 122 for ⁶⁷Zn, in mb (Pyykkö, Mol. Phys. 116, 1328, 2018), the last good to 8%. The cores are frozen, so their polarisation is left out. The atoms described are any H, any hydroxyl's O, the nearest metal to any H on metal and, where electrons are trapped, the nearby metal or pair of metals whose spheres gain most s electrons in r²SCAN. Beside an H, those must also match the metals that hold the electrons in our DFT code. If that leaves no O or no metal, the most changed one is added, which is that within 4 Å whose 1s level the defect moves most, up or down. In, Ga and Zn count as bonded to O within 2.65, 2.35 and 2.5 Å, and to H within 2.45, 2.2 and 2.25, and H to O within 1.3.", "film's_making": "The film is modelled by 8 cubic, periodic and stoichiometric cells of 168 atoms, with no surface and no hydrogen of their own. A learned potential cooled each from a melt, at 3 K/ps from 1,900 to 700 K, at no pressure. r²SCAN relaxed the cells to zero pressure, though a cube keeps a shear stress of about 1 GPa, and aged them: it put a vacancy (neutral, and +2) or a proton at each O, or a hydride beside each metal atom, relaxed, undid that and relaxed again, and kept any form that was over 0.04 eV lower with no O–O or metal–metal bond. A wider search can still find lower ones. A sputtered or ALD film isn't made so, and its structure may differ.", "known_errors": "Against PySCF's r²SCAN with all electrons in 11 small molecules, the gradients at In, Ga and Zn were on average 10 to 12% too small with the usual potentials, and 2 to 4% with semicore ones, which free the next s and p shells. With either they were about 4% too small at O, and 3% too large at H. In four cells of amorphous InGaZnO₄, semicore potentials raised In's by 10%, Ga's by 9% and Zn's by 4%. No value here is corrected for that. In five defects' cells with the usual potentials, a cutoff of 600 eV or four k-points moved an element's in r²SCAN by under 1% on average. No larger cell was tried, and no second code has repeated a film.", "lab_check": "Against seven measured couplings of Zn, Ga and O in crystalline oxides and hydroxides, r²SCAN's median miss was 20%, which misses our bar of 15%, LAK's 20% and HSE06's 18%. r²SCAN's were 20 to 26% too small at three Ga, 43% at the one Zn, and up to 17% too large at three O. With semicore potentials, which we tried afterwards, its median miss was 18%. We found none at In or H, or in a film.", "series": "Quadrupole couplings: added H atoms in amorphous InGaZnO₄ (cooled at 3 K/ps)", "cell": {"name": "cell 3, site 115", "atoms_with_no_defect": "In24 Ga24 Zn24 O96", "side_Å": 12.85, "film's_density_g/cm³": 5.88}, "charge": "−1", "hydrogen_is": "a hydroxyl", "atoms_within_4_Å_of_the_defect_or_described_below,_by_their_numbers_in_this_cell,_xyz_in_Å": "H 168: 0.00 0.00 0.00; O 122: -0.28 0.95 -0.24; O 148: 0.38 -1.63 0.07; Zn 53: -1.22 0.07 -2.10; O 162: -1.24 -0.28 2.18; Ga 29: 1.11 2.05 -1.02; In 2: -0.95 1.73 1.76; O 106: 0.69 0.28 -2.56; In 14: 1.91 -1.17 -1.46; Zn 56: -1.41 -2.07 1.56; O 140: 2.69 1.08 -0.87; O 153: -1.88 -1.69 -1.85; In 18: 1.62 -2.21 1.77; Ga 44: -0.66 -2.96 -1.19; O 115: 0.99 1.85 2.59; O 166: 3.15 -1.53 0.33; O 131: 0.90 3.39 0.36; O 83: 0.85 -2.80 -2.29; O 134: 1.61 -0.79 3.36; In 21: 3.75 0.47 0.86; O 137: -1.58 -3.60 0.33; O 132: -2.40 1.42 -2.83; In 8: -3.00 2.53 -0.71", "about_this_form": ["A wider search in r²SCAN has since found a lower form at this site and charge.", "In r²SCAN this form's highest filled level lies over the conduction edge or within 0.3 eV of it, so in a larger cell the band may take its electrons.", "Its H is bonded as at charge +1, and metals nearby trap the two further electrons. Except in Ga-rich films with no In, such forms nearly always lie over their site's form at +1 in HSE06, even with the Fermi level at the conduction edge.", "The film doesn't go back once this defect is undone, so its changes include a lasting rearrangement."], "nuclei": [{"nucleus": "²H of atom 168", "is": "a hydroxyl's H", "neighbours_(and_how_many_O_each_metal_has)": "nearest O at 1.018 and 1.67 Å; its O has Ga at 1.93 Å (4 O), In at 2.25 Å (5 O), Zn at 2.27 Å (4 O)", "C_Q_MHz": {"r²SCAN": 0.16, "LAK": 0.157, "HSE06": 0.16}, "η": {"r²SCAN": 0.05, "LAK": 0.06, "HSE06": 0.04}}, {"nucleus": "¹⁷O of atom 122", "is": "a hydroxyl's O", "neighbours_(and_how_many_O_each_metal_has)": "Ga at 1.93 Å (4 O), In at 2.25 Å (5 O), Zn at 2.27 Å (4 O); H at 1.018 Å", "from_the_defect_Å": 1.02, "in_the_perfect_film": "Ga at 1.90 Å (4 O), Zn at 2.11 Å (4 O), In at 2.17 Å (5 O), In at 2.23 Å (5 O)", "moved_from_there_Å": 0.87, "in_the_perfect_film_in_r²SCAN": {"C_Q_MHz": -2.85, "η": 0.78}, "C_Q_MHz": {"r²SCAN": -4.36, "LAK": -4.6, "HSE06": -4.39}, "η": {"r²SCAN": 0.43, "LAK": 0.39, "HSE06": 0.45}}, {"nucleus": "¹¹⁵In of atom 8", "is": "a metal with a share of the trapped electrons", "neighbours": "O at 2.13, 2.23, 2.38 and 2.46 Å; nearest metal Ga at 3.14 Å", "from_the_defect_Å": 3.99, "in_the_perfect_film": "O at 2.05, 2.11, 2.16, 2.17 and 2.26 Å; nearest metal Zn at 3.07 Å", "moved_from_there_Å": 0.21, "s_electrons_gained_in_r²SCAN": 0.26, "in_the_perfect_film_in_r²SCAN": {"C_Q_MHz": 152, "η": 0.79}, "C_Q_MHz": {"r²SCAN": -222, "LAK": -226, "HSE06": -240}, "η": {"r²SCAN": 0.81, "LAK": 0.77, "HSE06": 0.78}}], "other_atoms_within_4_Å": {"columns": "the atom (and its neighbours), its distance from the defect in Å, C_Q in MHz in the perfect film in r²SCAN, the same here in r²SCAN, LAK and HSE06, and η here in r²SCAN", "rows": ["O 148 (In2GaZn) 1.67 3.10 2.27 2.10 2.47 0.10", "Zn 53 (4 O) 2.43 27.1 33.4 34.2 33.9 0.34", "O 162 (In2Zn) 2.52 4.28 4.17 3.80 4.43 0.76", "Ga 29 (4 O) 2.54 22.1 19.9 20.2 20.6 0.64", "In 2 (5 O) 2.65 177 -209 -208 -227 0.97", "O 106 (InGaZn) 2.66 -2.85 2.36 2.25 2.46 0.62", "In 14 (6 O) 2.68 120 127 124 132 0.84", "Zn 56 (5 O) 2.95 -25.6 -27.3 -27.7 -28.7 0.06", "O 140 (In2GaZn, was In2Ga) 3.02 4.57 2.20 2.06 -2.33 0.96", "O 153 (InGaZn) 3.13 4.28 4.39 4.05 4.54 0.46", "In 18 (6 O, was 5 O) 3.26 -125 121 121 125 0.94", "Ga 44 (5 O) 3.26 -16.4 -19.6 -19.7 -20.2 0.20", "O 115 (InGa2) 3.33 4.91 4.70 4.34 4.96 0.52", "O 166 (In3Ga) 3.52 -2.87 -2.86 -2.77 -2.90 0.35", "O 131 (Ga3) 3.53 3.39 4.40 4.12 4.60 0.59", "O 83 (InGaZn) 3.71 3.36 3.32 3.10 3.39 0.70", "O 134 (InGa2Zn) 3.81 3.45 3.22 2.99 3.40 0.46", "In 21 (5 O) 3.87 -319 312 307 329 0.72", "O 137 (Ga2Zn) 3.95 4.70 4.82 4.52 4.99 0.77", "O 132 (In2GaZn) 3.98 -2.22 2.55 2.52 2.83 0.48"]}, "run_times": ["r²SCAN ground state, with core levels and field gradients, in VASP, 2 runs (168 to 169 atoms): 768 to 847 s each on 16 vCPUs (AMD EPYC, Intel Xeon).", "LAK ground state, with core levels and field gradients, in VASP (169 atoms): 816 s on 16 vCPUs (AMD EPYC).", "HSE06 ground state, with core levels and field gradients, in VASP (169 atoms): 3,920 s on 16 vCPUs (AMD EPYC)."]}